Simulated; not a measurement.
{"formula": "BaSr5S6", "space_group": "C2/m", "property": "electric field gradients and quadrupole couplings", "method": {"name": "r²SCAN+rVV10", "program": "dft", "known_error": "In our tests on 74 crystals, 83 quadrupole couplings of various elements lay typically 10% from the measured ones, and within 25% four times in five, though small ones can be far off."}, "notes": ["The gradients are for atoms at rest. Vzz is the tensor's principal value of largest size. A coupling is the size of eQVzz/h, for the isotope's tabulated quadrupole moment Q (Stone, IAEA, INDC(NDS)-0833, 2021). A site's number counts its element's sites in the structure's order.", "The remaining notes are on the crystal's structure and ground state.", "The gap in r²SCAN+rVV10 is typically 20 to 30% too narrow, by our tests."], "values": {"sites": {"Ba": {"Vzz_1e21_V_per_m2": 0.48, "asymmetry": 0.63, "isotope": "137Ba", "quadrupole_coupling_size_MHz": 2.74, "highest_NQR_line_MHz": 1.46}, "Sr1": {"Vzz_1e21_V_per_m2": -2.38, "asymmetry": 0.6, "isotope": "87Sr", "quadrupole_coupling_size_MHz": 17.6, "highest_NQR_line_MHz": 2.84}, "Sr2": {"Vzz_1e21_V_per_m2": -0.64, "asymmetry": 0.19, "isotope": "87Sr", "quadrupole_coupling_size_MHz": 4.75, "highest_NQR_line_MHz": 0.79}, "Sr3": {"Vzz_1e21_V_per_m2": 1.33, "asymmetry": 0.2, "isotope": "87Sr", "quadrupole_coupling_size_MHz": 9.79, "highest_NQR_line_MHz": 1.63}, "S1": {"Vzz_1e21_V_per_m2": -1.19, "asymmetry": 0.42, "Vzz_axis": "along its bonds to Ba and Sr", "isotope": "33S", "quadrupole_coupling_size_MHz": 1.99, "highest_NQR_line_MHz": 1.02}, "S2": {"Vzz_1e21_V_per_m2": -1.18, "asymmetry": 0.2, "Vzz_axis": "along its bonds to Ba and Sr", "isotope": "33S", "quadrupole_coupling_size_MHz": 1.99, "highest_NQR_line_MHz": 1.0}}}, "structure": {"cell": {"a": 7.451, "b": 12.905, "c": 7.448, "beta": 109.5}, "sites": [["Ba", "2a", 0, 0, 0], ["Sr", "2d", 0, 0.5, 0.5], ["Sr", "4g", 0, 0.3331, 0], ["Sr", "4h", 0, 0.1661, 0.5], ["S", "4i", 0.2568, 0, 0.7447], ["S", "8j", 0.2441, 0.329, 0.7456]], "relaxed_in": "r²SCAN+rVV10", "starting_structure": "a calculated one from the Alexandria database"}, "ground_state": {"method": "r²SCAN+rVV10", "program": "dft", "energy_above_hull_meV_per_atom": 11, "magnetic_order": "none"}, "notes_on_the_results": {"notes": ["By Löwdin's projections, S1's p orbital along the axis of Vzz holds 1.62 electrons, and the two across it 1.62 each on average; S2's p orbital along the axis of Vzz holds 1.62 electrons, and the two across it 1.61 each on average. These counts move charge from anions to cations, so they compare only between sites with like neighbours, and to about 0.03 electron. In our tests an imbalance of under 0.2 electron followed the gradient poorly."]}, "run_times": {"this_property": ["r²SCAN+rVV10 single point with electric field gradients (12 atoms, 5×5×5 k-mesh): 8 s on 16 vCPUs (AMD EPYC).", "r²SCAN+rVV10 single point (12 atoms, 5×5×5 k-mesh): 10 s on 16 vCPUs (AMD EPYC).", "Together these used 4.8 vCPU-minutes."]}}